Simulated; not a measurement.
{"formula": "Ca7CuPt2O12", "space_group": "C2", "property": "vacancy", "of": {"defect": "Pt vacancy", "charge": 0}, "method": {"name": "r²SCAN supercell, relaxed in a fixed cell", "program": "dft", "known_error": "In 25 pure metals the vacancy's energy was 0.3 eV from the measured one on average and up to 1.1 eV off, and five vacancies other than O's in compounds with a gap were 0.2 to 1.1 eV too low; no alloy or metallic compound was checked, and of magnetic compounds only two oxides, whose O vacancies were 0.3 and 0.9 eV too high."}, "notes": ["Only the neutral defect was calculated, though in a crystal with a gap a charged one may cost less.", "The values leave out spin–orbit coupling.", "The remaining notes are on the crystal's structure and ground state.", "r²SCAN binds monovalent Cu in oxides too weakly against divalent Cu and the metal, by about 0.1 eV for each Cu atom in our test against measurement. So it makes Cu₂O unstable against CuO and Cu, though the real one is stable.", "r²SCAN can choose the wrong magnetic order, or give one to a crystal that really has none."], "caution": "The crystal's structure or ground state is in some doubt; see the notes after the results.", "structure": {"cell": {"a": 9.145, "b": 9.311, "c": 6.487, "beta": 91.1}, "sites": [["Ca", "2a", 0, 0, 0], ["Ca", "2a", 0, 0.3582, 0], ["Ca", "2b", 0, 0.2104, 0.5], ["Ca", "4c", 0.1808, 0.6836, 0.1341], ["Ca", "4c", 0.1867, 0.5415, 0.6322], ["Cu", "2b", 0, 0.8036, 0.5], ["Pt", "4c", 0.246, 0.8693, 0.75], ["O", "4c", 0.0641, 0.4741, 0.3034], ["O", "4c", 0.0557, 0.7645, 0.793], ["O", "4c", 0.1359, 0.0518, 0.6868], ["O", "4c", 0.1372, 0.1878, 0.1822], ["O", "4c", 0.2131, 0.8038, 0.456], ["O", "4c", 0.2375, 0.4274, 0.9505]], "relaxed_in": "r²SCAN", "starting_structure": "a measured one from the Crystallography Open Database"}, "values": {"formation_energy_with_its_atom_put_in_its_element_eV": null, "element_as": null, "change_of_net_moment_muB": null}, "ground_state": {"method": "r²SCAN", "program": "dft", "energy_above_hull_meV_per_atom": 15, "magnetic_order": "ferromagnetic", "kind_of_order_is_decided_in_this_method": false}, "notes_on_the_results": {"notes": ["Its energy isn't settled. It changes the moments of atoms over 5.0 Å away by up to 0.6 μB, so the supercell has left the crystal's magnetic state. In a supercell of 88 atoms that repeats every 11.1 Å, the calculation gave 5.26 eV for the vacancy, against fcc Pt (space group Fm-3m). The cell's net moment changed by −3.96 μB. A lone vacancy's energy in this crystal may be very different, so nothing here counts as a value. A learned potential (PET-OMat) gave DFT its first guess. Ten further starting structures for DFT had a new bond or two between the vacancy's anions, or one anion moved into the empty site. Those gave no clearly lower form.", "The remaining notes are on the crystal's structure and ground state.", "The magnetic order is undecided, since the lowest states are too close to rank with confidence.", "The gap depends on the order: in r²SCAN and on the same k-points, another state, with opposed spins and no net moment, has a gap that is 0.10 eV wider.", "Without a U, the gap in r²SCAN of a compound with moments on an open d shell can be several times too narrow."]}, "run_times": {"this_property": ["The learned potential PET-OMat, relaxations of a supercell with a vacancy (87 atoms, 1 defect position): 96 s on 16 vCPUs (AMD EPYC).", "r²SCAN relaxation in a fixed cell, 14 runs (4 k-points, spin-polarised): from 52 s (88 atoms, 5 steps) to 6.5 min (87 atoms, 20 steps) on 16 vCPUs (Intel Xeon), summing to 48 min.", "r²SCAN single point, 10 runs (spin-polarised): from 17 s (22 atoms, 64 k-points) to 2.1 min (87 atoms, 16 k-points) on 16 vCPUs (Intel Xeon), summing to 11 min.", "r²SCAN single point (22 atoms, 16 k-points, spin-polarised): 25 s on 4 vCPUs (Intel Xeon).", "Together these used 16 vCPU-hours.", "Its runs, timed or not, include those on the perfect crystal, but not any shared ones behind its element's energy."]}}